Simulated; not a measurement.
{"formula": "CaAuGaAl2", "space_group": "I4mm", "property": "Bader charges", "method": {"name": "r²SCAN, with Bader's analysis of the density", "program": "our DFT code", "known_error": "In our tests on over 100 crystals, our DFT code's and VASP's mean charges of an element differed by 0.01 e in the median, and by about 0.3 e at most, in perchlorates, where our DFT code's match a calculation with all the electrons."}, "notes": ["A Bader charge is not an oxidation state: in a salt it's usually smaller, and in an alloy it also counts how the atoms share the space.", "Our own script averages the atoms' charges, and gives any maximum of the density on a bond between two like atoms of a non-metal or metalloid to those atoms.", "Electrons between the atoms, as in an electride, count as an atom's unless the density has a maximum there.", "The values leave out spin–orbit coupling."], "values": {"mean_charges_e": {"Ca": 1.42, "Au": -2.54, "Ga": -1.67, "Al": 1.39}, "mean_basin_volumes_Å3": {"Ca": 14.1, "Au": 34.6, "Ga": 28.1, "Al": 10.8}}, "structure": {"cell": {"a": 4.137, "c": 11.502}, "sites": [["Ca", "2a", 0, 0, 0], ["Au", "2a", 0, 0, 0.3827], ["Ga", "2a", 0, 0, 0.6063], ["Al", "4b", 0, 0.5, 0.2468]], "relaxed_in": "r²SCAN", "starting_structure": "a calculated one from the Open Quantum Materials Database"}, "ground_state": {"method": "r²SCAN", "program": "our DFT code", "energy_above_hull_meV_per_atom": 0, "magnetic_order": "none"}, "run_times": {"this_property": ["Our DFT code, r²SCAN single point with Bader charges (5 atoms, 864 k-points): 14 s on 4 vCPUs (AMD EPYC)."]}}